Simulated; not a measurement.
{"material": "amorphous SiO₂/largely crystalline HfO₂ with an oxide layer of Th, at 3.6×10¹⁴ cations/cm²", "family": "thinner and thicker dipole layers between amorphous silica and largely crystalline hafnia", "design": {"dopant": "Th", "codopant": null, "share": 50, "cations": 4}, "added_cations_1e14_per_cm2": {"Th": 3.63}, "method": "Learned potentials made this structure. NEP89 quenched the two films, and PET-MAD relaxed them, and then, with every mass set to 25 u, melted the middle of the stack at 5000 K, held it at 3200 K for 4.5 ps, cooled it to 1400 K in 9 ps and then to 100 K, and relaxed it. r²SCAN at 500 eV (PAW, Γ point, dipole correction) then relaxed it for up to 12 steps, towards 0.12 eV/Å. Atoms tagged 0 stayed where the potentials put them, and those tagged 2 moved as one body. The undoped stacks' and crystalline oxides' values were calculated beforehand in the DFT code, with the same PAW files. A threshold shift is the vacuum step of a blank, which is the same stack with a layer of HfO₂, less this stack's. The blank's layer has as many cations as this one. What HSE06 adds to the blank is taken from a blank with eight. No cell was tested for whether bonds still join the silica to the hafnia.", "check_against_measurements": "At this dose the method failed its check. With La, Al and Y, mean shifts from the blank were 0.165 V off, where predicting no shift gives 0.166, though the three came out in the measured order. From the stack with no layer, which wasn't the check's zero, they were 0.05 V off. The measured values were interpolated or scaled from other doses, and the other elements and quantities are unchecked at this one. No measured shift was compared for Th.", "limits": "There is no silicon channel, gate metal or fixed charge, and the layer was put at the interface by hand. The potentials have no explicit long-range electrostatics. PET-MAD's energies favour large dipoles more than r²SCAN's do, so it probably exaggerates differences between layers. The slab's free faces can set its gap. The melt's height is fixed by an assumed volume for each oxide, which the added thickness mostly repeats.", "note": "This is one small glass. Its step scatters from glass to glass by 0.6 to 1.2 V, depending on the layer, so only the mean of many is a prediction. A state's shares are as the DFT code divides it among the atoms, and another division would give other shares.", "zero_of_the_shifts": "The blank only adds HfO₂ to HfO₂, which should shift nothing, yet its vacuum step lies 0.21 ± 0.05 V from that of the stack with no layer, for an unknown cause. So the zero of these shifts is unsure by about that much, and those from the blank were mostly more negative than the measured ones.", "threshold_shift_of_all_cells_V": {"mean": -0.391, "standard_error": 0.071, "cells": 128, "mean_from_the_stack_with_no_layer": -0.178}, "r2SCAN": {"vacuum_step_hafnia_less_silica_eV": -1.283, "slab_gap_eV": 4.122, "highest_filled_state_shares": {"O": 0.93, "Si": 0.01, "Hf": 0.02, "Th": 0.04}, "lowest_empty_state_shares": {"O": 0.41, "Si": 0.0, "Hf": 0.58, "Th": 0.01}, "threshold_shift_V": 0.476, "largest_force_left_eV_per_angstrom": 1.461, "dopants": {"Th": {"effective_coordination_number": 5.14, "oxygen_bond_angstrom": 2.309, "share_of_its_oxygens_on_Si": 0.43, "share_of_its_oxygens_on_Hf": 0.67}}, "Si_O_Si_bridges": 43, "oxygens_on_one_Si": 10, "O_O_bonds": 0}, "HSE06_on_that_structure": {"vacuum_step_hafnia_less_silica_eV": -1.409, "slab_gap_eV": 5.116}, "structure_from_the_learned_potentials": {"cell_angstrom": [10.5, 10.5, 28.0], "elements": "O Si Si O O Si Si O O Si O O Si O O O O O Si O O O O O O O O O Si O O Si O O O Si Si O O O Si O O O Si O O Si O O Si Si Si O Si O O O O Si O O Si Si Si O Si Si O O O O Hf Hf O Hf Hf O O O Hf Hf O O O O O O O O O O Hf O O O Hf Hf Hf O O O O O O Hf O Hf O O O O O O O O O Hf Hf Hf O O O Hf O O O Hf O O Hf Hf Hf O O Hf O O Hf O O Hf O Hf O O O O Th Th Th O O Th O O", "tags": "100010111110100100110000101010101110111100001000010111000110101000100110121112112212122212122221121221112221121211222221211111121211212222111122111111111111", "positions_angstrom": [[0.126, 0.072, 10.06], [2.773, 7.508, 6.123], [5.548, 6.995, 6.927], [3.584, 1.217, 7.868], [2.614, 0.793, 10.407], [3.217, 6.475, 8.634], [9.599, 5.639, 10.559], [0.865, 1.172, 12.385], [4.794, 10.028, 9.724], [0.58, 1.824, 13.839], [8.36, 2.391, 9.413], [2.497, 7.604, 7.723], [1.322, 0.161, 11.202], [8.548, 8.969, 5.965], [0.393, 4.509, 6.702], [6.354, 1.328, 14.333], [6.854, 7.806, 7.439], [10.115, 5.268, 9.065], [3.908, 0.861, 9.425], [9.625, 1.54, 14.575], [9.142, 8.653, 8.536], [6.147, 5.694, 6.166], [2.276, 0.732, 5.736], [8.913, 0.657, 7.502], [0.598, 8.101, 9.811], [10.33, 0.14, 5.358], [6.799, 9.188, 14.201], [8.212, 4.478, 7.409], [5.801, 10.359, 13.816], [4.796, 1.503, 5.586], [6.618, 3.861, 10.539], [2.027, 4.667, 6.656], [3.117, 6.771, 10.208], [6.657, 8.486, 11.02], [4.143, 4.414, 10.296], [0.05, 9.358, 8.956], [5.332, 3.608, 9.573], [9.697, 8.479, 12.367], [5.776, 0.174, 12.115], [5.538, 6.264, 11.373], [6.69, 4.342, 6.866], [7.545, 0.778, 5.242], [4.416, 7.71, 5.971], [2.776, 3.269, 6.246], [6.147, 9.951, 10.666], [5.593, 3.934, 8.009], [2.401, 5.958, 5.688], [9.656, 5.201, 7.517], [9.346, 6.672, 6.906], [7.79, 2.412, 12.25], [8.824, 0.057, 5.97], [0.42, 8.021, 11.444], [7.005, 6.968, 11.462], [1.598, 9.161, 11.811], [1.202, 10.078, 6.063], [2.55, 5.073, 8.144], [4.798, 6.534, 8.288], [8.177, 6.444, 10.428], [0.25, 6.343, 11.5], [6.364, 1.635, 5.999], [4.899, 2.077, 9.93], [6.475, 1.238, 7.581], [8.086, 3.131, 10.851], [3.366, 1.736, 6.353], [7.773, 1.135, 8.565], [0.888, 9.844, 7.654], [4.025, 5.813, 11.147], [8.456, 7.984, 7.231], [6.737, 3.186, 5.754], [6.53, 2.043, 18.878], [7.314, 0.146, 9.772], [1.851, 8.677, 5.47], [4.673, 3.139, 18.542], [4.686, 2.174, 22.332], [6.57, 4.132, 14.19], [8.28, 3.104, 18.554], [9.765, 5.785, 17.232], [2.935, 1.026, 22.756], [2.768, 2.245, 18.117], [1.149, 10.242, 17.157], [2.933, 10.092, 21.229], [6.438, 10.09, 21.227], [9.988, 9.417, 15.234], [4.686, 3.427, 20.75], [8.018, 7.083, 16.988], [6.438, 8.717, 22.697], [9.936, 8.716, 22.708], [8.197, 8.679, 20.746], [1.539, 1.348, 15.029], [2.934, 6.278, 22.758], [6.486, 9.86, 19.081], [4.686, 0.702, 20.941], [9.933, 4.836, 21.233], [8.185, 5.955, 20.938], [6.437, 1.025, 22.755], [4.952, 9.773, 17.06], [6.513, 0.636, 17.421], [4.685, 7.425, 22.329], [2.342, 4.534, 13.921], [1.178, 8.679, 20.746], [8.188, 3.429, 20.748], [1.119, 4.834, 17.26], [6.472, 7.362, 18.996], [9.86, 9.817, 19.161], [1.185, 0.706, 20.94], [2.932, 4.838, 21.236], [4.684, 5.952, 20.942], [1.187, 8.907, 18.647], [6.47, 4.565, 19.116], [6.437, 3.467, 22.703], [0.589, 3.465, 13.739], [8.188, 0.706, 20.937], [4.98, 1.883, 16.901], [8.178, 9.894, 17.088], [1.184, 3.428, 20.753], [2.931, 8.718, 22.697], [6.436, 6.277, 22.756], [8.188, 2.172, 22.331], [6.436, 4.839, 21.232], [8.245, 8.526, 18.596], [4.687, 8.677, 20.746], [3.026, 9.834, 19.121], [3.628, 3.102, 13.991], [9.836, 0.454, 16.421], [4.271, 10.349, 14.332], [8.078, 4.495, 17.06], [9.783, 4.6, 19.065], [8.187, 7.425, 22.328], [4.785, 4.562, 17.157], [9.931, 3.465, 22.707], [3.103, 5.783, 17.272], [4.66, 8.526, 18.594], [1.182, 7.426, 22.33], [3.01, 4.609, 19.091], [9.932, 6.273, 22.758], [9.936, 10.087, 21.231], [9.935, 1.022, 22.758], [1.183, 5.953, 20.942], [6.405, 5.92, 17.616], [10.186, 7.481, 18.224], [2.621, 7.48, 18.26], [1.193, 3.358, 18.643], [2.935, 3.467, 22.708], [1.185, 2.172, 22.335], [9.253, 4.189, 11.201], [7.547, 6.681, 12.93], [2.644, 5.76, 15.355], [3.217, 5.503, 12.476], [8.498, 3.574, 14.796], [3.226, 0.596, 16.244], [5.528, 2.756, 12.9], [8.064, 1.928, 16.707], [10.149, 2.167, 18.107], [8.679, 7.964, 14.338], [4.785, 7.038, 17.149], [9.588, 5.638, 15.228]]}, "structure_after_r2SCAN": {"cell_angstrom": [10.5, 10.5, 28.0], "elements": "O Si Si O O Si Si O O Si O O Si O O O O O Si O O O O O O O O O Si O O Si O O O Si Si O O O Si O O O Si O O Si O O Si Si Si O Si O O O O Si O O Si Si Si O Si Si O O O O Hf Hf O Hf Hf O O O Hf Hf O O O O O O O O O O Hf O O O Hf Hf Hf O O O O O O Hf O Hf O O O O O O O O O Hf Hf Hf O O O Hf O O O Hf O O Hf Hf Hf O O Hf O O Hf O O Hf O Hf O O O O Th Th Th O O Th O O", "tags": "100010111110100100110000101010101110111100001000010111000110101000100110121112112212122212122221121221112221121211222221211111121211212222111122111111111111", "positions_angstrom": [[0.217, 0.014, 10.106], [2.773, 7.508, 6.123], [5.548, 6.995, 6.927], [3.584, 1.217, 7.868], [2.77, 0.472, 10.246], [3.217, 6.475, 8.634], [9.544, 5.601, 10.542], [1.452, 1.011, 12.34], [4.998, 9.983, 9.57], [0.895, 1.708, 13.648], [8.31, 2.411, 9.402], [2.497, 7.604, 7.723], [1.522, -0.041, 11.127], [8.548, 8.969, 5.965], [0.393, 4.509, 6.702], [6.752, 1.28, 14.296], [6.854, 7.806, 7.439], [10.115, 5.268, 9.065], [4.053, 0.772, 9.344], [9.834, 1.289, 14.038], [9.142, 8.653, 8.536], [6.147, 5.694, 6.166], [2.276, 0.732, 5.736], [8.913, 0.657, 7.502], [0.637, 8.049, 9.706], [10.33, 0.14, 5.358], [6.797, 9.154, 14.033], [8.212, 4.478, 7.409], [6.032, 10.47, 13.583], [4.796, 1.503, 5.586], [6.582, 3.922, 10.509], [2.027, 4.667, 6.656], [3.11, 6.736, 10.219], [6.657, 8.375, 10.947], [4.101, 4.382, 10.291], [0.05, 9.358, 8.956], [5.3, 3.587, 9.576], [9.591, 8.539, 12.046], [6.053, 0.198, 11.938], [5.471, 6.214, 11.472], [6.69, 4.342, 6.866], [7.545, 0.778, 5.242], [4.416, 7.71, 5.971], [2.776, 3.269, 6.246], [6.297, 9.87, 10.548], [5.593, 3.934, 8.009], [2.401, 5.958, 5.688], [9.656, 5.201, 7.517], [9.346, 6.672, 6.906], [7.74, 2.4, 12.195], [8.824, 0.057, 5.97], [0.396, 7.964, 11.321], [6.97, 6.868, 11.447], [1.637, 8.958, 11.785], [1.202, 10.078, 6.063], [2.55, 5.073, 8.144], [4.798, 6.534, 8.288], [8.096, 6.332, 10.358], [0.188, 6.319, 11.474], [6.364, 1.635, 5.999], [4.92, 2.046, 9.898], [6.475, 1.238, 7.581], [7.984, 3.152, 10.818], [3.366, 1.736, 6.353], [7.773, 1.135, 8.565], [0.888, 9.844, 7.654], [3.957, 5.747, 11.187], [8.456, 7.984, 7.231], [6.737, 3.186, 5.754], [7.023, 1.892, 18.299], [7.496, 0.039, 9.702], [1.851, 8.677, 5.47], [5.2, 3.022, 18.014], [5.22, 2.026, 21.738], [6.785, 4.127, 14.218], [8.816, 2.909, 18.004], [10.339, 5.566, 16.613], [3.469, 0.877, 22.162], [3.309, 2.03, 17.776], [1.622, 9.853, 16.624], [3.467, 9.943, 20.635], [6.972, 9.941, 20.633], [10.543, 9.28, 14.684], [5.219, 3.278, 20.156], [8.604, 6.859, 16.34], [6.972, 8.569, 22.103], [10.47, 8.568, 22.114], [8.73, 8.53, 20.151], [1.537, 1.376, 15.141], [3.467, 6.13, 22.163], [7.02, 9.709, 18.468], [5.22, 0.554, 20.347], [10.467, 4.688, 20.639], [8.719, 5.806, 20.343], [6.97, 0.876, 22.161], [5.383, 9.659, 16.487], [6.978, 0.517, 16.78], [5.219, 7.276, 21.735], [2.048, 4.847, 14.09], [1.711, 8.53, 20.151], [8.722, 3.28, 20.154], [1.679, 4.462, 16.468], [7.032, 7.179, 18.334], [10.358, 9.625, 18.538], [1.718, 0.557, 20.346], [3.466, 4.689, 20.641], [5.218, 5.803, 20.348], [1.706, 8.6, 18.108], [7.022, 4.427, 18.504], [6.971, 3.318, 22.109], [0.77, 3.29, 13.402], [8.722, 0.557, 20.343], [5.417, 1.78, 16.382], [8.581, 9.614, 16.397], [1.718, 3.279, 20.159], [3.465, 8.569, 22.103], [6.969, 6.128, 22.162], [8.722, 2.024, 21.736], [6.969, 4.69, 20.638], [8.753, 8.351, 17.987], [5.22, 8.528, 20.151], [3.538, 9.694, 18.491], [3.514, 3.452, 14.398], [10.353, 0.264, 15.942], [4.436, 10.855, 13.9], [8.685, 4.299, 16.475], [10.404, 4.446, 18.461], [8.721, 7.276, 21.734], [5.276, 4.442, 16.623], [10.465, 3.316, 22.113], [3.647, 5.716, 16.744], [5.22, 8.366, 18.001], [1.716, 7.277, 21.736], [3.47, 4.472, 18.51], [10.466, 6.124, 22.163], [10.47, 9.938, 20.636], [10.469, 0.873, 22.164], [1.717, 5.805, 20.347], [6.945, 5.703, 16.958], [10.723, 7.234, 17.68], [3.273, 7.262, 17.956], [1.703, 3.158, 18.062], [3.469, 3.319, 22.114], [1.718, 2.023, 21.741], [9.199, 4.166, 11.244], [7.61, 6.615, 12.881], [2.774, 6.352, 15.133], [3.114, 5.391, 12.48], [8.798, 3.356, 14.147], [3.552, 0.504, 16.038], [5.335, 2.836, 13.362], [8.637, 1.688, 16.301], [10.689, 1.952, 17.668], [8.77, 8.102, 14.119], [5.329, 6.913, 16.526], [10.435, 5.421, 14.63]]}, "run_times": ["melt and quench of 2 cells with the learned potential PET-MAD, 64 runs (156 atoms): 2,173 to 4,870 s each on 4 vCPUs (AMD EPYC, Intel Xeon).", "r²SCAN relaxation, 128 runs (156 atoms): 116 to 802 s each on 16 vCPUs (AMD EPYC, Intel Xeon).", "HSE06 single point, 4 runs (156 atoms): 356 to 681 s each on 16 vCPUs (AMD EPYC, Intel Xeon)."]}